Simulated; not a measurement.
{"step": "acac* → CH3C(O)CHC(CH2)O* + H*", "abbreviations": {"acac": "acetylacetonate, C5H7O2"}, "face": "Ru(10-15)", "about": "Part of a network of reactions for the thermal atomic layer deposition of Ru on itself. The slab was cut from the crystal at rev-vdW-DF2's lattice (a = 2.711, c = 4.276 Å), and is 7.2 Å thick, with its lowest 50% of atoms held. It has narrow (0001) terraces, between steps of both close-packed sorts. In rev-vdW-DF2's tests of this slab with Cl, CO and an adatom, a finer k-mesh than the energies' moved an energy of adsorption by up to 0.01 eV (0.6%), a wider cell (where the site was the same) by 0.01 eV (0.6%), and more held layers by 0.13 eV (7.0%), where the percentages are of those energies' mean size.", "method": "Plane-wave PAW DFT in our DFT code. rev-vdW-DF2 made the structures and vibrations, from starts that learned potentials proposed, and r²SCAN+rVV10, optB88-vdW and RPBE are single points on those structures. optB88-vdW is close kin to rev-vdW-DF2, so their agreement shows little, and RPBE has no dispersion, so it binds large fragments too weakly. A star marks what is adsorbed. Each fragment is alone in its cell on a clean face, where a film that grows is crowded and rough. Energies are electronic, with no zero-point energy unless they say so. The slab is Ru80, with its lowest 40 atoms held, in a cell of 1.35 nm² by 25 Å, with a dipole correction. Its k-mesh is 2×2 shifted for structures and 3×3 for energies, which are extrapolated from a Gaussian smearing of 0.2 eV. Each energy had a search for lower electronic states. rev-vdW-DF2's also tested for a magnet, and the other methods have spin only where it found one. Wavenumbers are with the slab held still, so by the reduced mass the stretch of a bond to one of its atoms is too low, by up to about half where that atom is much the lighter. Reactants and products are each at their lowest found, and apart, from runs that aren't among those timed here. Atoms count as bonded within 1.22 times the sum of their covalent radii plus 0.1 Å, and hollows of different stacking aren't told apart.", "search": "The learned potential PET-MAD began 18 scans and 40 guesses with the bonds half made, and refined the lowest, which it also tried at 24 other places. Another learned potential climbed from 32 copies of the lowest tops. DFT tried 3 of the lowest paths, and a lower one may exist. Moves between sites and conformers are taken to be faster than the step. One calculator jumped between all these structures, which is the likely cause of any warning on its trajectory's energy.", "known_errors": ["Against 15 barriers of small molecules on Ru, Rh, Ir and NiAl, derived from measurements (three are those of functionals that match molecular beams, one of them RPBE), the mean absolute error was 0.41 eV (46% of the mean size) in rev-vdW-DF2, 0.50 (55%) in r²SCAN+rVV10, 0.35 (39%) in optB88-vdW and 0.16 (18%) in RPBE. On average rev-vdW-DF2 put the 7 from the gas 0.56 eV (77%) too low, the 5 splittings on the surface 0.29 eV (31%) too low and the 3 recombinations 0.28 eV (22%) too high. In rev-vdW-DF2, 29 differences between them of over 0.2 eV (0.87 on average) were 58% off, and 86% had the right sign. So rev-vdW-DF2 missed our pass mark (0.2 eV and 25%, with differences under 50% off and 85% right in sign). RPBE met it. Trends between faces are barely tested. No measured case had a halogen, a precursor or a large ligand, or was on Mo or a silicide.", "A random 162 steps were searched again on PET-MAD alone, about three times as hard and from another seed. In rev-vdW-DF2 its top was over 0.1 eV lower (about 14% of a typical barrier) in 24, and that much higher in 11. Only 10 of the lower ones were converged saddles that lead to the products, and those were at most 0.5 eV lower.", "As a test of the program alone, VASP made r²SCAN+rVV10 single points on the same structures for 1099 steps of smaller fragments without spin. Its barriers differed from our DFT code's by a mean 0.004 eV (0.6% of their mean size), and by at most 0.03."], "outcome": "The top is a saddle that was converged on DFT's forces, with a negative curvature along its mode. DFT relaxations from its two sides gave the structures before and after it. Those could stop at 0.05 eV/Å, so either may be a shelf and no true minimum.", "top_above_the_reactants_eV": {"rev-vdW-DF2": 0.48, "r²SCAN+rVV10": 0.46, "optB88-vdW": 0.57, "RPBE": 0.85, "range": "0.39 eV, 66% of their mean size (0.11 eV without RPBE)"}, "reaction_energy_eV": {"rev-vdW-DF2": -0.31, "r²SCAN+rVV10": -0.43, "optB88-vdW": -0.26, "RPBE": 0.14, "range": "0.57 eV, 200% of their mean size (0.17 eV without RPBE)", "signs": "differ, but only by RPBE's"}, "rates": {"about": "By transition-state theory, at kT/h over the highest in free energy of the top and the two sides, with no tunnelling, diffusion or count of equivalent paths. Where two fragments meet, a constant is per site, and is to be multiplied by both coverages. The adsorbate's atoms vibrate harmonically on a rigid slab, with imaginary modes and those under 50 cm⁻¹ raised to that, which understates the entropy of what is loosely bound.", "°C": [200, 300, 400], "forward": {"rev-vdW-DF2_zero_point_change_to_the_top_eV": -0.15, "rev-vdW-DF2_prefactor_over_the_top_at_300_°C_per_s": "4.2e+12", "log10_rate_constant_per_s": {"rev-vdW-DF2": [9.1, 9.7, 10.2], "r²SCAN+rVV10": [9.4, 10.0, 10.4], "optB88-vdW": [8.2, 9.0, 9.6], "RPBE": [5.2, 6.5, 7.5], "range": [4.2, 3.5, 2.9], "range_without_RPBE": [1.2, 1.0, 0.8]}}, "backward": {"rev-vdW-DF2_zero_point_change_to_the_top_eV": 0.0, "rev-vdW-DF2_prefactor_over_the_top_at_300_°C_per_s": "2.0e+13", "log10_rate_constant_per_s": {"rev-vdW-DF2": [4.8, 6.3, 7.4], "r²SCAN+rVV10": [3.8, 5.5, 6.7], "optB88-vdW": [4.5, 6.0, 7.2], "RPBE": [5.7, 7.0, 8.0], "range": [1.9, 1.5, 1.3], "range_without_RPBE": [1.0, 0.8, 0.7]}}}, "in_rev-vdW-DF2": {"apart": {"acac*": "O to 1 Ru (×2); C to 1 Ru (×2)", "CH3C(O)CHC(CH2)O*": "C to 1 Ru (×2); O to 1 Ru (×2)", "H*": "H to 2 Ru"}, "along_the_path": {"before": {"eV_against_the_top_on_the_structures_mesh": -0.07, "parting_C10–H13_Å": 1.2, "bonded": "O to 1 Ru (×2); C to 1 Ru (×3); H to 1 Ru"}, "top": {"eV_against_the_top_on_the_structures_mesh": 0.0, "parting_C10–H13_Å": 1.43, "bonded": "O to 1 Ru (×2); C to 1 Ru (×3); H to 1 Ru"}, "after": {"eV_against_the_top_on_the_structures_mesh": -0.58, "parting_C10–H13_Å": 2.5, "bonded": "O to 1 Ru (×2); C to 1 Ru (×3); H to 2 Ru"}}, "at_the_top": {"bonds_to_the_slab_Å": {"O6–Ru(s)": [2.03], "C7–Ru(s)": [2.3], "C9–Ru(s)": [2.31], "C10–Ru(s)": [2.28], "H13–Ru(s)": [1.73], "O14–Ru(s)": [2.01]}, "own_bonds_Å": {"C1–C5": 1.5, "C5–O6": 1.3, "C5–C7": 1.43, "C7–C9": 1.48, "C9–C10": 1.46, "C9–O14": 1.34}, "bader_charge_e": -0.88, "bader_charges_e": {"C1": -0.0, "C5": 0.72, "O6": -1.11, "C7": -0.13, "C9": 0.56, "C10": -0.1, "O14": -1.04}, "work_function_eV": {"clean": 4.87, "with_it": 4.49}, "d_band_centre_of_the_bonded_atoms_when_clean_eV": -1.39, "largest_move_of_a_slab_atom_Å": 0.1, "wavenumbers_cm-1": "779i 63 78 106 114 131 220 240 292 324 345 391 418 425 482 505 596 657 779 852 884 911 967 988 1060 1098 1150 1255 1267 1302 1334 1367 1388 1397 1414 1701 2877 2945 2991 3000 3036 3080", "structure_Å": "C1 0.00 0.00 2.19; H2 -1.03 0.30 1.96; H3 0.13 -0.01 3.28; H4 0.71 0.75 1.78; C5 0.35 -1.36 1.67; O6 1.62 -1.64 1.64; C7 -0.58 -2.41 1.41; H8 -0.11 -3.40 1.48; C9 -2.03 -2.41 1.70; C10 -2.68 -3.62 2.20; H11 -3.62 -3.43 2.72; H12 -2.02 -4.31 2.74; H13 -3.11 -4.64 1.30; O14 -2.69 -1.25 1.78; Ru(s) 2.91 -1.60 0.07; Ru(s) -0.80 -2.02 -0.85; Ru(s) -2.85 -3.63 -0.07; Ru(s) -3.18 -0.91 -0.13"}}, "run_times": ["a search for a fragment's poses with the learned potential PET-MAD (94 atoms): 1,312 s on 16 vCPUs (Intel Xeon).", "a search for a step's saddles with the learned potential PET-MAD (94 atoms): 523 s on 16 vCPUs (AMD EPYC).", "rev-vdW-DF2 search for a saddle and its ends in our DFT code, with the learned potential PET-MAD choosing the steps, 2 runs (94 atoms): 654 to 1,905 s each on 16 vCPUs (AMD EPYC, Intel Xeon).", "rev-vdW-DF2 relaxation of a slab in our DFT code (80 atoms): 45 s on 16 vCPUs (AMD EPYC).", "rev-vdW-DF2 single point on a slab in our DFT code, with a search for lower electronic states, 3 runs (80 to 94 atoms): 31 to 495 s each on 16 vCPUs (AMD EPYC).", "r²SCAN+rVV10 single point on a slab in our DFT code, with a search for lower electronic states, 2 runs (80 to 94 atoms): 170 to 275 s each on 16 vCPUs (AMD EPYC).", "optB88-vdW single point on a slab in our DFT code, with a search for lower electronic states, 2 runs (80 to 94 atoms): 45 to 117 s each on 16 vCPUs (AMD EPYC, Intel Xeon).", "RPBE single point on a slab in our DFT code, with a search for lower electronic states, 2 runs (80 to 94 atoms): 39 to 57 s each on 16 vCPUs (AMD EPYC).", "searches for saddles and their ends with a learned potential, and not DFT (94 atoms): 17 s on one shared H100.", "rev-vdW-DF2 force constants of an adsorbate by finite differences in our DFT code, 3 runs (94 atoms): 671 to 2,461 s each on 16 vCPUs (AMD EPYC, Intel Xeon)."]}